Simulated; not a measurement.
{"formula": "Sr2Zr7O16", "space_group": "R-3", "property": "point defect", "of": {"defect": "Sr vacancy"}, "method": {"name": "HSE06 supercell at one k-point, with the atoms held where r²SCAN left them after a search in PBEsol, and corrected for its size", "program": "VASP 6.6.1, with our DFT code for the band gap and the permittivities, and pydefect 0.10.1 for the correction"}, "notes": ["Charges from +2 to −2 were calculated, in a supercell of 75 atoms whose images lie 9.7 Å apart. There, at one mean-value k-point, away from Γ, VASP relaxed 40 defect structures with PBEsol, and then, with r²SCAN, the best at each charge that the defect held. A relaxation stops, often at its first step in the second functional, once it is predicted to gain under 4 meV more in the first or 8 meV in the second, and that gain is counted. One that runs out of steps may have up to 50 meV left. The size correction (after Kumagai and Oba) uses a static permittivity of 20 to 22 by axis.", "At a charge of 0 or above, the vacancy's holes can bond the anions around it in many ways. So further starting structures brought those anions together, or moved one towards the empty site. The most promising new structures, if any, were also relaxed in r²SCAN, and count where it finds them clearly lower. A still lower one isn't ruled out.", "Only the nearest neighbours are listed, so longer bonds may be left out.", "The remaining notes are on the crystal's structure and ground state.", "The gap in r²SCAN is typically 20 to 30% too narrow, by our tests."], "caution": "Some of these results are doubtful; see the notes after them.", "values": {"host_band_gap_eV": 5.67, "stable_charges": [1, -2], "further_charges_may_be_stable": true, "transition_levels": [{"charges": "+1/-2", "above_valence_band_eV": 1.38, "below_conduction_band_eV": 4.29}]}, "structure": {"cell": {"a": 6.417, "c": 26.833}, "sites": [["Sr", "6c", 0, 0, 0.3335], ["Zr", "3a", 0, 0, 0], ["Zr", "18f", 0.0015, 0.3715, 0.885], ["O", "6c", 0, 0, 0.2367], ["O", "6c", 0, 0, 0.4283], ["O", "18f", 0.0057, 0.2802, 0.9577], ["O", "18f", 0.0135, 0.2898, 0.1367]], "relaxed_in": "r²SCAN", "starting_structure": "a calculated one from the Materials Project"}, "ground_state": {"method": "r²SCAN", "program": "our DFT code", "energy_above_hull_meV_per_atom": 0, "magnetic_order": "none"}, "notes_on_the_results": {"notes": ["VASP then ran HSE06 on five of the defect's structures and on the perfect cell, with the atoms held. Those are the states that were stable in r²SCAN or might become so, and the hybrid hasn't tested any other charge. The valence-band top is the perfect cell's highest level, moved by r²SCAN's step from its k-point to the true top, and the gap of 5.7 eV is HSE06's by our DFT code.", "As the Fermi level rises through the gap, the defect's charge goes from +1 to −2. (+1/−2) lies 1.38 eV above the valence-band top and 4.29 eV below the conduction-band bottom. It takes more than one electron at once (negative U), and there the charge 0 lies 0.00 eV higher and −1 lies 0.41 eV higher.", "Counting from the valence-band top, the study from r²SCAN's energies, in the same gap, has (+1/−2) at 1.28 eV.", "At a charge of −2, its 8 nearest O (at first 2.54 to 2.62 Å away) move by up to 0.2 Å outwards. At a charge of +1, with one unpaired electron and 94% of the atoms' spin on two O, one O atom nearby moves 1.8 Å, and then has 1 O at 1.36 Å.", "At a charge of +1, HSE06 leaves a force of 1.5 eV/Å, net of any in the perfect cell, on an atom, so that state might gain up to some tenths of an eV by relaxing.", "The study in r²SCAN has these doubts, which the hybrid hasn't tested. With the Fermi level at the valence-band top, Zr on Sr's site and a distant vacancy of Zr together cost 2.3 eV less, so there this vacancy may turn into such a pair.", "HSE06 often makes so wide a gap too narrow, by a few tenths of an eV or, in the widest, by over 2 eV, so levels may lie further from one edge or both than is given, and one just inside the true gap may be missed."], "on_the_method": {"known_error": "This sort of defect wasn't checked systematically, but donors' levels deeper than 0.1 eV were 0.3 eV from measured ones on average, and anion vacancies' 0.5 eV."}}, "run_times": {"this_property": ["Our DFT code, r²SCAN single point (25 atoms, 32 k-points): 5 s on 4 vCPUs (AMD EPYC 9R45).", "Our DFT code, HSE06 single point with band energies (25 atoms, 25 k-points, bands at 3 k-points): 96 s on 16 vCPUs (AMD EPYC).", "Our DFT code, r²SCAN single point with band energies (25 atoms, 81 k-points, bands at 4 k-points): 15 s on 4 vCPUs (Intel Xeon 6975P-C).", "Our DFT code, r²SCAN DFPT Γ-point phonons, permittivity and Born charges with their ground state (25 atoms, 32 k-points, further k-points of its own for the field's response): 51 s on 16 vCPUs (AMD EPYC).", "pydefect, finite-size charge corrections, 49 runs: 2 to 4 s each on 4 vCPUs, summing to 1.8 min.", "Its runs, timed or not, include those on the perfect crystal, and the semilocal search for the defect's structures."]}}